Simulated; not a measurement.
{"formula": "HfZrAs", "space_group": "Pnma", "property": "plasma frequency and Fermi velocity", "method": {"name": "r²SCAN", "program": "The DFT code and BoltzTraP2 26.3.1", "known_error": "In our tests on 28 metals, its plasma frequencies missed the measured ones by 13% in the median and were mostly too high, most of all in the magnets Fe and FeSn, at 1.7 and 2.6 times the measured."}, "notes": ["BoltzTraP2 interpolated the bands from 168 irreducible k-points. The sums over the Fermi surface are at 300 K, without spin–orbit coupling. The plasma frequency is Drude's, unscreened. All electrons are taken to have one mean free path λ, which isn't calculated. Correlations that make electrons heavier are left out."], "caution": "The crystal's structure or ground state is in some doubt; see the notes after the results.", "structure": {"cell": {"a": 7.196, "b": 3.671, "c": 8.879}, "sites": [["Hf", "4c", 0.1427, 0.25, 0.063], ["Zr", "4c", 0.0302, 0.25, 0.6705], ["As", "4c", 0.2621, 0.25, 0.3557]], "relaxed_in": "r²SCAN", "starting_structure": "a calculated one from the Alexandria database"}, "values": {"plasma_frequency_eV": 2.91, "rms_fermi_velocity_1e5_m_per_s": 3.05, "resistivity_times_mean_free_path_1e-16_ohm_m2": 19.0, "lowest_plasma_frequency_eV": 2.28, "highest_plasma_frequency_eV": 3.59, "resistivity_times_mean_free_path_along_best_axis_1e-16_ohm_m2": 12.6, "resistivity_times_mean_free_path_along_worst_axis_1e-16_ohm_m2": 27.9}, "ground_state": {"method": "r²SCAN", "program": "dft", "energy_above_hull_meV_per_atom": 16, "magnetic_order": "none"}, "notes_on_the_results": {"notes": ["The plasma frequency is 3.59 eV along b, 2.70 along c and 2.28 along a, with a root mean square of 2.91. On their own k-mesh, these sums have 0.68 states per eV and atom at the Fermi level.", "The resistivity times λ is 12.6 × 10⁻¹⁶ Ω m² along b, 23.0 along c and 27.9 along a, with a harmonic mean of 19.0.", "The remaining notes are on the crystal's structure and ground state.", "Learned potentials relaxed some other structures of this formula and put them higher, and DFT didn't calculate them, so one may still be lower."]}, "run_times": {"this_property": ["r²SCAN single point with band energies, 3 runs (12 atoms, 192 k-points): from 11 s (bands at 69 k-points) to 23 s (bands at 320 k-points) on 16 vCPUs (AMD EPYC), summing to 50 s.", "BoltzTraP2, band interpolation and Boltzmann transport, 2 runs (12 atoms): 3 s (8 bands, 69 irreducible k-points) and 4 s (9 bands, 168 irreducible k-points) on 4 vCPUs (AMD EPYC).", "Together these used 14 vCPU-minutes."]}}